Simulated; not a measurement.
{"formula": "ZnSiN2", "space_group": "I-42d", "property": "shifts of the vibrations at Γ with pressure", "method": {"name": "harmonic modes at Γ, from force constants by perturbation theory in r²SCAN, in cells with 2% less and more volume, with the shape and atoms relaxed", "program": "The DFT code, with our own scripts for the modes and their slopes", "known_error": "In our tests on 14 insulators without moments, half of 62 measured slopes, all under 10 cm⁻¹ per GPa, were met within 0.4, and nine in ten within 1.1."}, "notes": ["A Grüneisen parameter is −d ln ν/d ln V, and a slope is that times the frequency over the bulk modulus, both at zero pressure and 0 K.", "Polar modes are taken at their transverse frequencies.", "In our tests, two codes' Grüneisen parameters differed by up to 0.15 for lines above 170 cm⁻¹, and mostly by up to 0.4 for those from 90 to 150, and none under 90 was compared.", "The remaining notes are on the crystal's structure and ground state.", "The gap in r²SCAN is typically 20 to 30% too narrow, by our tests."], "values": {"highest_mode_slope_cm-1_per_GPa": 5.1, "highest_mode_gruneisen_parameter": 1.24, "least_gruneisen_parameter_of_modes_from_50_cm-1": 0.54, "modes": [{"frequency_cm-1": 185, "symmetry": "E", "allowed_in": "Raman and infrared", "gruneisen_parameter": 0.68, "slope_cm-1_per_GPa": 0.6, "kinetic_energy_and_motion": "Zn 93%"}, {"frequency_cm-1": 187, "symmetry": "B1", "allowed_in": "Raman", "gruneisen_parameter": 1.16, "slope_cm-1_per_GPa": 1.0, "kinetic_energy_and_motion": "Zn 97%"}, {"frequency_cm-1": 228, "symmetry": "B2", "allowed_in": "Raman and infrared", "gruneisen_parameter": 1.46, "slope_cm-1_per_GPa": 1.5, "kinetic_energy_and_motion": "Zn 45%, Si 35%, N 20%"}, {"frequency_cm-1": 292, "symmetry": "E", "allowed_in": "Raman and infrared", "gruneisen_parameter": 1.72, "slope_cm-1_per_GPa": 2.3, "kinetic_energy_and_motion": "Zn 45%, Si 33%, N 22%"}, {"frequency_cm-1": 485, "symmetry": "E", "allowed_in": "Raman and infrared", "gruneisen_parameter": 1.12, "slope_cm-1_per_GPa": 2.5, "kinetic_energy_and_motion": "N 61%, Si 33%"}, {"frequency_cm-1": 508, "symmetry": "E", "allowed_in": "Raman and infrared", "gruneisen_parameter": 0.82, "slope_cm-1_per_GPa": 1.9, "kinetic_energy_and_motion": "N 57%, Si 41%"}, {"frequency_cm-1": 567, "symmetry": "B2", "allowed_in": "Raman and infrared", "gruneisen_parameter": 0.93, "slope_cm-1_per_GPa": 2.4, "kinetic_energy_and_motion": "N 79%, Si 20%"}, {"frequency_cm-1": 590, "symmetry": "B1", "allowed_in": "Raman", "gruneisen_parameter": 0.54, "slope_cm-1_per_GPa": 1.5, "kinetic_energy_and_motion": "Si 68%, N 29%"}, {"frequency_cm-1": 599, "symmetry": "A2", "allowed_in": "neither Raman nor infrared", "gruneisen_parameter": 1.14, "slope_cm-1_per_GPa": 3.1, "kinetic_energy_and_motion": "N 100%"}, {"frequency_cm-1": 659, "symmetry": "A1", "allowed_in": "Raman", "gruneisen_parameter": 1.34, "slope_cm-1_per_GPa": 4.1, "kinetic_energy_and_motion": "N 100%"}, {"frequency_cm-1": 718, "symmetry": "E", "allowed_in": "Raman and infrared", "gruneisen_parameter": 1.26, "slope_cm-1_per_GPa": 4.2, "kinetic_energy_and_motion": "N 52%, Si 48%; stretches Si–N"}, {"frequency_cm-1": 736, "symmetry": "B1", "allowed_in": "Raman", "gruneisen_parameter": 1.45, "slope_cm-1_per_GPa": 4.9, "kinetic_energy_and_motion": "N 70%, Si 30%; stretches Si–N"}, {"frequency_cm-1": 875, "symmetry": "E", "allowed_in": "Raman and infrared", "gruneisen_parameter": 1.29, "slope_cm-1_per_GPa": 5.2, "kinetic_energy_and_motion": "N 80%, Si 20%; stretches Si–N"}, {"frequency_cm-1": 891, "symmetry": "A2", "allowed_in": "neither Raman nor infrared", "gruneisen_parameter": 1.02, "slope_cm-1_per_GPa": 4.2, "kinetic_energy_and_motion": "N 100%; stretches Si–N"}, {"frequency_cm-1": 894, "symmetry": "B2", "allowed_in": "Raman and infrared", "gruneisen_parameter": 1.24, "slope_cm-1_per_GPa": 5.1, "kinetic_energy_and_motion": "N 78%, Si 22%; stretches Si–N"}], "bulk_modulus_GPa": 217, "percent_change_of_axes_for_1_percent_of_volume": {"a": 0.34, "c": 0.31}}, "structure": {"cell": {"a": 4.441, "c": 8.299}, "sites": [["Zn", "4a", 0, 0, 0], ["Si", "4b", 0, 0, 0.5], ["N", "8d", 0.3062, 0.25, 0.125]], "relaxed_in": "r²SCAN", "starting_structure": "a calculated one from the Alexandria database"}, "ground_state": {"method": "r²SCAN", "program": "dft", "energy_above_hull_meV_per_atom": 7, "magnetic_order": "none"}, "notes_on_the_results": {"notes": ["A separate calculation of its harmonic spectrum, by frozen waves, found no imaginary mode at its own wavevectors.", "The remaining notes are on the crystal's structure and ground state.", "The crystal lies 7 meV per atom above another structure of this formula, one from the Materials Project in space group Pna2_1."]}, "run_times": {"this_property": ["r²SCAN relaxation in a fixed cell, 5 runs (8 atoms, 432 k-points): from 9 s (1 step) to 14 s (3 steps) on 4 vCPUs (AMD EPYC), summing to 59 s.", "r²SCAN DFPT Γ-point phonons with their ground state, 3 runs (8 atoms, 5×5×5 k-mesh): 22 to 27 s each on 4 vCPUs, summing to 71 s.", "Together these used 8.7 vCPU-minutes."]}}